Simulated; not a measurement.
{"formula": "SmPdAl", "space_group": "Pnma", "property": "Bader charges", "method": {"name": "r²SCAN, with Bader's analysis of the density", "program": "our DFT code", "known_error": "In our tests on ten compounds of lanthanides with 4f in the core, our DFT code's charge on the lanthanide was 0.03 to 0.08 e higher than VASP's, and no other element's differed by more."}, "notes": ["A Bader charge is not an oxidation state: in a salt it's usually smaller, and in an alloy it also counts how the atoms share the space.", "Our own script averages the atoms' charges, and gives any maximum of the density on a bond between two like atoms of a non-metal or metalloid to those atoms.", "Electrons between the atoms, as in an electride, count as an atom's unless the density has a maximum there.", "The remaining notes are on the crystal's structure and ground state.", "Sm is calculated as trivalent, with its 4f electrons held in the core, so their moment and levels are left out. Its PAW file is pslibrary's, regenerated with an added f projector that was set by agreement with VASP."], "caution": "The crystal's structure or ground state is in some doubt; see the notes after the results.", "structure": {"cell": {"a": 7.039, "b": 4.503, "c": 7.77}, "sites": [["Sm", "4c", 0.0375, 0.25, 0.1777], ["Pd", "4c", 0.2781, 0.25, 0.8818], ["Al", "4c", 0.1407, 0.25, 0.5636]], "relaxed_in": "r²SCAN", "starting_structure": "a calculated one from the Materials Project"}, "values": {"mean_charges_e": {"Sm": 1.43, "Pd": -2.27, "Al": 0.84}, "mean_basin_volumes_Å3": {"Sm": 19.2, "Pd": 28.8, "Al": 13.5}}, "ground_state": {"method": "r²SCAN", "program": "our DFT code", "energy_above_hull_meV_per_atom": 0, "magnetic_order_without_4f_moments": "none"}, "notes_on_the_results": {"notes": ["The remaining notes are on the crystal's structure and ground state.", "Learned potentials relaxed some other structures of this formula and put them higher, and DFT didn't calculate them, so one may still be lower."]}, "run_times": {"this_property": ["Our DFT code, r²SCAN single point with Bader charges (12 atoms, 400 k-points): 17 s on 16 vCPUs (AMD EPYC)."]}}